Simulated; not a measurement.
{"formula": "C6H18Cl4MnN2", "space_group": "P2_1/c", "property": "magnetic ground state among collinear orders", "method": {"name": "r²SCAN+rVV10", "program": "dft", "known_error": "On insulators without a U in our tests, it told rightly whether a magnet has a net moment or is an antiferromagnet in 124 of 135, missed measured ordered moments by 0.4 μB on average, and gave an order to 9 of 22 that really have none. Its competing phases and elements may have used one too. Put on one zero, their energies agreed within 0.13 meV per atom in nine of ten, but about one magnetic run in fifty ended in another state."}, "notes": ["The moments are spins alone, and a site's is that within a sphere whose radius is about 0.4 of its atom's shortest bond.", "Without a U, the gap in r²SCAN+rVV10 of a compound with moments on an open d shell can be several times too narrow."], "caution": "Some of these results are doubtful; see the notes after them.", "values": {"magnetic_order": "antiferromagnetic", "kind_of_order_is_decided_in_this_method": true, "net_moment_μB_per_formula_unit": 0.0, "site_moments_μB": {"Mn": [4.39, -4.39]}, "list_of_orders": [{"order": "spins opposed in all of the Mn–Mn pairs at 5.06 Å, none at 7.25 Å and all at 13.38 Å", "energy_meV_per_magnetic_atom": -44}, {"order": "the ground state's order (spins opposed in all of the Mn–Mn pairs at 5.06 Å, none at 7.25 Å and none at 13.38 Å)", "energy_meV_per_magnetic_atom": -44}, {"order": "spins opposed in half of the Mn–Mn pairs at 5.06 Å, all at 7.25 Å and none at 13.38 Å", "energy_meV_per_magnetic_atom": -23}, {"order": "spins opposed in half of the Mn–Mn pairs at 5.06 Å, all at 7.25 Å and all at 13.38 Å", "energy_meV_per_magnetic_atom": -23}, {"order": "parallel spins", "energy_meV_per_magnetic_atom": 0}]}, "structure": {"cell": {"a": 13.381, "b": 7.234, "c": 7.036, "beta": 92.97}, "sites": [["N", "4e", 0.1715, 0.0171, 0.4938], ["H", "4e", 0.1134, 0.5515, 0.0542], ["H", "4e", 0.1614, 0.0088, 0.3478], ["H", "4e", 0.1679, 0.156, 0.528], ["H", "4e", 0.267, 0.7102, 0.0196], ["H", "4e", 0.2736, 0.5553, 0.2146], ["H", "4e", 0.3475, 0.028, 0.3184], ["H", "4e", 0.3532, 0.1828, 0.5115], ["H", "4e", 0.4566, 0.695, 0.0096], ["H", "4e", 0.4638, 0.5367, 0.1991], ["Mn", "2a", 0, 0, 0], ["C", "4e", 0.2693, 0.5644, 0.0596], ["C", "4e", 0.3557, 0.0359, 0.4739], ["C", "4e", 0.4556, 0.5469, 0.0434], ["Cl", "4e", 0.0192, 0.7287, 0.2308], ["Cl", "4e", 0.1842, 0.0447, 0.0311]], "relaxed_in": "r²SCAN+rVV10", "starting_structure": "a measured one from the Crystallography Open Database"}, "ground_state": {"method": "r²SCAN+rVV10", "program": "dft", "energy_above_hull_meV_per_atom": 47}, "notes_on_the_results": {"notes": ["By their coarse meshes of k-points, the list's energies can be several meV off.", "Spins are opposed in all of the Mn–Mn pairs at 5.05 Å and in none at 7.04 Å. The spins form alternating (010) layers, 3.6 Å apart. The pairs that Cl bridges at over 140° are Mn–Cl–Mn at 5.05 Å (165°), all opposed.", "This is the lowest state found from ten collinear starts. The list's distances and energies, per Mn, are from rougher runs with fewer k-points, on the structure relaxed from parallel spins. With the two compared states relaxed and with the full k-points, this state lies 45 meV per Mn below parallel spins. The list leaves out further states, from −23 up."]}}